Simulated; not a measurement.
{"formula": "Sr2PdAgP2", "space_group": "P-6m2", "property": "electric field gradients and quadrupole couplings", "method": {"name": "r²SCAN", "program": "dft", "known_error": "In our tests on 74 crystals, 83 quadrupole couplings of various elements lay typically 10% from the measured ones, and within 25% four times in five, though small ones can be far off."}, "notes": ["The gradients are for atoms at rest. Vzz is the tensor's principal value of largest size. A coupling is the size of eQVzz/h, for the isotope's tabulated quadrupole moment Q (Stone, IAEA, INDC(NDS)-0833, 2021). A site's number counts its element's sites in the structure's order."], "caution": "Some of these results are doubtful; see the notes after them.", "values": {"sites": {"Sr": {"Vzz_1e21_V_per_m2": -1.89, "asymmetry": 0.0, "Vzz_axis": "along c", "isotope": "87Sr", "quadrupole_coupling_size_MHz": 13.9, "highest_NQR_line_MHz": 2.32}, "Pd": {"Vzz_1e21_V_per_m2": null}, "Ag": {"Vzz_1e21_V_per_m2": 21.3, "asymmetry": 0.0}, "P1": {"Vzz_1e21_V_per_m2": -4.26, "asymmetry": 0.0}, "P2": {"Vzz_1e21_V_per_m2": -5.22, "asymmetry": 0.0}}}, "structure": {"cell": {"a": 4.255, "c": 8.682}, "sites": [["Sr", "2g", 0, 0, 0.2427], ["Pd", "1c", "1/3", "2/3", 0], ["Ag", "1f", "2/3", "1/3", 0.5], ["P", "1d", "1/3", "2/3", 0.5], ["P", "1e", "2/3", "1/3", 0]], "relaxed_in": "r²SCAN", "starting_structure": "a calculated one from the Open Quantum Materials Database"}, "ground_state": {"method": "r²SCAN", "program": "dft", "energy_above_hull_meV_per_atom": 8, "magnetic_order": "none"}, "notes_on_the_results": {"notes": ["In 10²¹ V/m², Vzz comes out as +8.36 (asymmetry 0.00) at Pd. That isn't given as a value, since it's what is left of large parts that cancel, on which our codes have disagreed.", "At Ag, P1 and P2, a coarser mesh of k-points may change the gradient by up to a quarter, or by 0.04 × 10²¹ V/m² where it is small."]}, "run_times": {"this_property": ["r²SCAN single point with electric field gradients (6 atoms, 3,610 k-points): 13 s on 16 vCPUs (AMD EPYC).", "r²SCAN single point with electric field gradients (6 atoms, 1,800 k-points): 19 s on 4 vCPUs (AMD EPYC).", "Together these used 4.7 vCPU-minutes."]}}